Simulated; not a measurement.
{"reaction": "Ge(NEtMe)2 → GeH(NEtMe) + MeN=CHMe", "what": "β-Hydride elimination from NEtMe in bis(ethylmethylamido)germanium, in the gas", "ligands": {"NEtMe": "ethylmethylamido"}, "about": "Each species is calculated as one uncharged molecule in vacuum, in its lowest form found, whatever its form in a real solid, liquid or vapour. Molecules are chosen to fill series, and some have never been made.", "series": ["β-Hydride elimination from NEtMe in M(NEtMe)2, in the gas", "β-Hydride elimination from X in GeX2, in the gas"], "method": {"program": "The DFT code, in Gaussian basis sets, with all electrons and scalar relativity (X2C).", "structures": "Shapes, conformers and spins were searched with the learned potential OrbMol-v2. The lowest few of each spin were then relaxed in PBE0-D3(BJ), which also gave the harmonic vibrations. That used x2c-TZVPPall on C and H, and the energies' basis on other atoms.", "energies": "Single points on those structures, each with a search for lower electronic states, in x2c-TZVPPall (quadruple zeta from K on) with added diffuse functions, and with no counterpoise correction. Open shells are unrestricted, and so is a singlet where that lowers it. Each species has the spin that is lowest in ωB97M-V, which is the main method. ωB97M(2) is a double hybrid.", "CCSD(T)": "On restricted Hartree–Fock orbitals, in x2c-TZVPPall, plus MP2's change on going to x2c-QZVPPall with added diffuse functions. Hf to Hg instead have cc-pwCVTZ-PP and cc-pwCVQZ-PP, with core potentials. The valence is correlated, with any shells just under it, and the rest is frozen. It isn't extrapolated to a complete basis.", "thermal_terms": "An ideal gas at 1 bar, of rigid rotors with PBE0-D3(BJ)'s unscaled harmonic vibrations. The entropy of modes under about 100 cm⁻¹ is damped by Grimme's formula. Only one conformer counts, so entropies and free energies of floppy molecules are rough. All the methods share these terms, and the spin–orbit shift.", "charges_and_bond_orders": "Intrinsic charges and spin populations come from the DFT code's own form of intrinsic atomic orbitals, and bond orders are Wiberg–Mayer indices in similar orbitals.", "spin_orbit_coupling": "Only degenerate radicals' first-order lowering is counted, from their PBE0 orbitals, or for a free atom from the DFT code's built-in PBE atom."}, "check_against_measurements": "This kind of step is unchecked, as the check had no such case. On 16 measured enthalpies of reductive elimination (of H2, CH4, SiH4 or a halogen, mostly from groups 13 and 14), ωB97M-V is off by a mean of 11 kJ/mol (3.7%), and passes the marks that were set beforehand.", "check_of_the_search": "Of 139 random reactions that were searched again, with 2.5 times the effort and other random starts, 0 of 263 species and 2 of 32 saddles came out over 4 kJ/mol lower. The largest fall in a barrier was 41 kJ/mol (13%). The reaction enthalpies moved by a mean of 0.1 kJ/mol (0.04%). That leaves out 1 whose repeat hadn't ended.", "products_less_reactants": {"enthalpy_at_298_K_kJ_per_mol": {"ωB97M-V": 120.4, "PBE0-D3(BJ)": 127.8, "r²SCAN-D4": 123.5, "ωB97M(2)": 124.1, "CCSD(T)": 120.6}, "agreement": "The 5 values agree on its sign. They span 7 kJ/mol, or 6% of ωB97M-V's.", "its_parts_kJ_per_mol": {"ωB97M-V electronic energy": 138.8, "spin–orbit shift": 0.0, "PBE0-D3(BJ) zero-point energy": -19.4, "heating to 298 K": 1.1}, "PBE0-D3(BJ)_entropy_at_298_K_J_per_mol_K": 189, "ωB97M-V_Gibbs_energy_at_1_bar_kJ_per_mol": {"298 K": 64, "500 K": 24, "700 K": -17}, "D3(BJ)_dispersion's_part_of_PBE0's_value_kJ_per_mol": 16.2}, "barrier": {"path": "One step, in the reactant's spin, in which a hydrogen moves from the ligand's β carbon to the centre, through a four-membered ring. No other mechanism was searched, and one may be faster.", "search": "It's the lowest found in 32 tries with the learned potential OrbMol-v2, refined in PBE0-D3(BJ). Only the potential's own saddle, which lies close by, was followed downhill to both sides.", "check_against_measurements": "This reaction counts as unchecked, as the check had too few cases like it. A check on 9 measured activation energies (of β-hydride elimination from alkyls of B, Al and Ga, and of the decay of SiH4, Si2H6 and GeH4) missed its marks, as only 5 gave a saddle in PBE0. With ωB97M-V added for such saddles, 9 of the same cases give one, and ωB97M-V is off by a mean of 10 kJ/mol (6.3%), and most on Si2H6, whose saddle lies under its products. Its changes between like molecules are 83% off, and too few are clear for a verdict.", "from_the_separate_reactants_to_the_saddle_without_tunnelling": {"enthalpy_at_298_K_kJ_per_mol": {"ωB97M-V": 152.4, "PBE0-D3(BJ)": 143.4, "r²SCAN-D4": 133.2, "ωB97M(2)": 156.0, "CCSD(T)": 153.2}, "agreement": "The 5 values agree on its sign. They span 23 kJ/mol, or 15% of ωB97M-V's.", "its_parts_kJ_per_mol": {"ωB97M-V electronic energy": 170.7, "spin–orbit shift": 0.0, "PBE0-D3(BJ) zero-point energy": -18.9, "heating to 298 K": 0.6}, "PBE0-D3(BJ)_entropy_at_298_K_J_per_mol_K": 11, "ωB97M-V_Gibbs_energy_at_1_bar_kJ_per_mol": {"298 K": 149, "500 K": 147, "700 K": 145}, "D3(BJ)_dispersion's_part_of_PBE0's_value_kJ_per_mol": -0.1}, "saddle_in_PBE0-D3(BJ)": {"imaginary_wavenumber_cm⁻¹": 652, "breaking": [{"bond": "C–H", "length_Å": 1.771, "order": 0.21}, {"bond": "Ge–N", "length_Å": 2.068, "order": 0.59}], "forming": [{"bond": "Ge–H", "length_Å": 1.698, "order": 0.65}], "moving_hydrogen's_intrinsic_charge_e": -0.11, "centre's_intrinsic_charge_e": 0.48, "atoms_Å": "Ge 0.000 0.000 0.000; C -3.279 1.542 0.004; C -2.243 0.695 -0.658; N -1.962 -0.568 -0.327; C -2.598 -1.113 0.862; H -4.276 1.176 -0.267; H -3.204 1.514 1.090; H -3.199 2.576 -0.327; H -0.767 1.511 -0.117; H -1.969 0.964 -1.675; H -2.183 -2.101 1.055; H -2.463 -0.511 1.769; H -3.673 -1.222 0.691; C 0.471 1.841 -3.277; C 1.330 0.990 -2.348; N 0.642 -0.116 -1.734; C 0.331 -1.224 -2.595; H -0.347 2.308 -2.724; H 0.042 1.241 -4.082; H 1.064 2.636 -3.736; H 2.200 0.614 -2.906; H 1.735 1.633 -1.559; H -0.386 -0.974 -3.389; H -0.113 -2.037 -2.017; H 1.236 -1.614 -3.081"}}, "rates": {"method": "Transition-state theory for this one path, with no tunnelling or recrossing. It's capped where the step or its reverse would outrun the collisions of hard spheres 5 Å across. It's the forward rate alone, in the high-pressure limit, so a small molecule at a reactor's pressure can be far slower, and a surface far faster. The rates aren't checked against measurements, and an error of 10 kJ/mol changes one 8-fold at 300 °C. The methods share their entropies, whose error can be tenfold too, and isn't in the spread.", "200 °C": {"log10_of_the_rate_per_s": {"ωB97M-V": -3.3, "PBE0-D3(BJ)": -2.3, "r²SCAN-D4": -1.2, "ωB97M(2)": -3.7, "CCSD(T)": -3.4}, "spread_across_methods_in_powers_of_ten": 2.5, "in_ωB97M-V": {"set_by": "the saddle", "ΔH_kJ_per_mol": 153, "log10_of_the_prefactor_of_exp(−ΔH/RT)_per_s": 13.6}}, "300 °C": {"log10_of_the_rate_per_s": {"ωB97M-V": -0.3, "PBE0-D3(BJ)": 0.6, "r²SCAN-D4": 1.5, "ωB97M(2)": -0.6, "CCSD(T)": -0.3}, "spread_across_methods_in_powers_of_ten": 2.1, "in_ωB97M-V": {"set_by": "the saddle", "ΔH_kJ_per_mol": 153, "log10_of_the_prefactor_of_exp(−ΔH/RT)_per_s": 13.7}}, "400 °C": {"log10_of_the_rate_per_s": {"ωB97M-V": 1.9, "PBE0-D3(BJ)": 2.6, "r²SCAN-D4": 3.3, "ωB97M(2)": 1.6, "CCSD(T)": 1.8}, "spread_across_methods_in_powers_of_ten": 1.8, "in_ωB97M-V": {"set_by": "the saddle", "ΔH_kJ_per_mol": 153, "log10_of_the_prefactor_of_exp(−ΔH/RT)_per_s": 13.7}}}, "species": [{"species": "Ge(NEtMe)2", "name": "bis(ethylmethylamido)germanium", "formula": "C6H16GeN2", "spin": "singlet", "spins_tried": ["singlet", "triplet"], "starts_relaxed": {"by the learned potential": 38, "by DFT, until clearly higher": 5}, "in_PBE0-D3(BJ)": {"bonds_to_the_centre": [{"ligand": "NEtMe", "count": 2, "distances_Å": {"Ge–N": 1.842}, "bond_order": 1.06, "relaxed_force_constant_N_per_m": 324, "ligand's_intrinsic_charge_e": -0.26}], "angles_degrees": {"N–Ge–N": [102]}, "centre's_charge_e": {"intrinsic": 0.52, "Bader": 1.05}, "dipole_moment_D": 1.13, "highest_filled_level_eV": -5.83, "orbital_gap_eV": 4.84, "zero_point_energy_kJ_per_mol": 581.0, "entropy_at_298_K_J_per_mol_K": 460, "strongest_harmonic_infrared_bands_[cm⁻¹,km/mol]": [[1024, 178], [1243, 114], [2979, 172], [2989, 168], [3123, 123]], "atoms_Å": "Ge 0.000 0.000 0.000; C -3.624 -1.011 0.882; C -2.493 -0.079 1.287; N -1.182 -0.687 1.235; C -0.930 -1.639 2.287; H -3.478 -1.368 -0.139; H -3.679 -1.881 1.539; H -4.586 -0.496 0.934; H -2.683 0.302 2.302; H -2.494 0.792 0.621; H 0.136 -1.850 2.363; H -1.258 -1.229 3.251; H -1.453 -2.594 2.147; C 3.690 -1.118 0.271; C 2.525 -1.005 -0.701; N 1.244 -1.353 -0.128; C 1.064 -2.764 0.103; H 3.802 -2.139 0.641; H 3.535 -0.462 1.130; H 4.627 -0.837 -0.215; H 2.468 0.027 -1.069; H 2.722 -1.639 -1.578; H 1.397 -3.333 -0.774; H 0.012 -2.992 0.266; H 1.628 -3.141 0.967"}}, {"species": "GeH(NEtMe)", "name": "(ethylmethylamido)hydridogermanium", "formula": "C3H9GeN", "spin": "singlet", "spins_tried": ["singlet", "triplet"], "starts_relaxed": {"by the learned potential": 38, "by DFT, until clearly higher": 6}, "in_PBE0-D3(BJ)": {"bonds_to_the_centre": [{"ligand": "H", "count": 1, "distances_Å": {"Ge–H": 1.598}, "bond_order": 0.96, "relaxed_force_constant_N_per_m": 201, "ligand's_intrinsic_charge_e": -0.14}, {"ligand": "NEtMe", "count": 1, "distances_Å": {"Ge–N": 1.818}, "bond_order": 1.25, "relaxed_force_constant_N_per_m": 371, "ligand's_intrinsic_charge_e": -0.16}], "angles_degrees": {"H–Ge–N": [94]}, "centre's_charge_e": {"intrinsic": 0.3, "Bader": 0.89}, "dipole_moment_D": 1.73, "highest_filled_level_eV": -6.46, "orbital_gap_eV": 4.83, "zero_point_energy_kJ_per_mol": 308.7, "entropy_at_298_K_J_per_mol_K": 355, "strongest_harmonic_infrared_bands_[cm⁻¹,km/mol]": [[1043, 73], [1228, 52], [1856, 402], [3003, 126], [3130, 51]], "atoms_Å": "Ge 0.000 0.000 0.000; H -1.226 -0.944 0.397; C 2.838 -1.572 -2.082; C 2.503 -1.118 -0.670; N 1.135 -1.395 -0.265; C 0.845 -2.801 -0.105; H 2.175 -1.093 -2.805; H 2.746 -2.653 -2.197; H 3.867 -1.302 -2.328; H 3.190 -1.597 0.040; H 2.666 -0.040 -0.591; H 0.922 -3.346 -1.052; H -0.165 -2.928 0.278; H 1.549 -3.263 0.598"}}, {"species": "MeN=CHMe", "name": "N-methylethanimine", "formula": "C3H7N", "smiles": "CC=NC", "spin": "singlet"}], "run_times": ["search over shapes, conformers and spins, with the learned potential OrbMol-v2, 3 runs (11 to 25 atoms): 27 to 231 s each on 4 vCPUs (AMD EPYC).", "PBE0-D3(BJ) relaxations and vibrations, in the DFT code (25 atoms): 435 s on 8 vCPUs (AMD EPYC).", "single points in four functionals, with PBE0's charges and bond orders, in the DFT code, 2 runs (25 atoms): 193 to 202 s each on 8 vCPUs (AMD EPYC).", "PBE0-D3(BJ) relaxations and vibrations, in the DFT code, 2 runs (11 to 14 atoms): 15 to 314 s each on 4 vCPUs (AMD EPYC).", "single points in four functionals, with PBE0's charges and bond orders, in the DFT code, 2 runs (11 to 14 atoms): 34 to 195 s each on 4 vCPUs (AMD EPYC, Intel Xeon).", "CCSD(T) in a triple-zeta basis, and MP2 in a quadruple-zeta one, in the DFT code, 2 runs (25 atoms): 25 s each on one H200.", "CCSD(T) in a triple-zeta basis, and MP2 in a quadruple-zeta one, in the DFT code (14 atoms): 75 s on 16 vCPUs (AMD EPYC).", "CCSD(T) in a triple-zeta basis, and MP2 in a quadruple-zeta one, in the DFT code (11 atoms): 12 s on 8 vCPUs (AMD EPYC).", "search for the saddle point, with the learned potential OrbMol-v2 (25 atoms): 966 s on 4 vCPUs (AMD EPYC).", "PBE0-D3(BJ) saddle search and vibrations, in the DFT code (25 atoms): 353 s on 8 vCPUs (AMD EPYC)."]}